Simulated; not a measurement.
{"reaction": "[SrI2]2 → 2 SrI2", "what": "Splitting the dimer of strontium diiodide, in the gas", "about": "Each species is calculated as one uncharged molecule in vacuum, in its lowest form found, whatever its form in a real solid, liquid or vapour. Molecules are chosen to fill series, and some have never been made.", "series": ["Splitting the dimer of MI2, in the gas", "Splitting the dimer of SrZ2, in the gas"], "method": {"program": "The DFT code, in Gaussian basis sets, with all electrons and scalar relativity (X2C).", "structures": "Shapes, conformers and spins were searched with the learned potential OrbMol-v2. The lowest few of each spin were then relaxed in PBE0-D3(BJ), which also gave the harmonic vibrations. That used x2c-TZVPPall on C and H, and the energies' basis on other atoms.", "energies": "Single points on those structures, each with a search for lower electronic states, in x2c-TZVPPall (quadruple zeta from K on) with added diffuse functions, and with no counterpoise correction. Open shells are unrestricted, and so is a singlet where that lowers it. Each species has the spin that is lowest in ωB97M-V, which is the main method. ωB97M(2) is a double hybrid.", "CCSD(T)": "On restricted Hartree–Fock orbitals, in x2c-TZVPPall, plus MP2's change on going to x2c-QZVPPall with added diffuse functions. Hf to Hg instead have cc-pwCVTZ-PP and cc-pwCVQZ-PP, with core potentials. The valence is correlated, with any shells just under it, and the rest is frozen. It isn't extrapolated to a complete basis.", "thermal_terms": "An ideal gas at 1 bar, of rigid rotors with PBE0-D3(BJ)'s unscaled harmonic vibrations. The entropy of modes under about 100 cm⁻¹ is damped by Grimme's formula. Only one conformer counts, so entropies and free energies of floppy molecules are rough. All the methods share these terms, and the spin–orbit shift.", "charges_and_bond_orders": "Intrinsic charges and spin populations come from the DFT code's own form of intrinsic atomic orbitals, and bond orders are Wiberg–Mayer indices in similar orbitals.", "spin_orbit_coupling": "Its shift is that of self-consistent two-component PBE0, in a triple-zeta basis with spin–orbit core potentials on heavy atoms. A light degenerate radical has its first-order lowering instead, and a free F, Cl or Br atom has its hydride's shift plus that lowering (an atom's from the DFT code's built-in PBE atom)."}, "check_against_measurements": "This reaction counts as unchecked, as the check had too few cases like it. On 20 measured enthalpies of splitting dimers (halides of Li, Na, K, Al, Ga, In, Sn and Fe, and Al2Me6), ωB97M-V is off by a mean of 5 kJ/mol (3.1%), and passes the marks that were set beforehand.", "check_of_the_search": "Of 139 random reactions that were searched again, with 2.5 times the effort and other random starts, 0 of 263 species and 2 of 32 saddles came out over 4 kJ/mol lower. The largest fall in a barrier was 41 kJ/mol (13%). The reaction enthalpies moved by a mean of 0.1 kJ/mol (0.04%). That leaves out 1 whose repeat hadn't ended.", "products_less_reactants": {"enthalpy_at_298_K_kJ_per_mol": {"ωB97M-V": 211.2, "PBE0-D3(BJ)": 211.9, "r²SCAN-D4": 206.6, "ωB97M(2)": 214.8, "CCSD(T)": 220.8}, "agreement": "The 5 values agree on its sign. They span 14 kJ/mol, or 7% of ωB97M-V's.", "its_parts_kJ_per_mol": {"ωB97M-V electronic energy": 214.1, "spin–orbit shift": -0.2, "PBE0-D3(BJ) zero-point energy": -2.5, "heating to 298 K": -0.1}, "PBE0-D3(BJ)_entropy_at_298_K_J_per_mol_K": 180, "ωB97M-V_Gibbs_energy_at_1_bar_kJ_per_mol": {"298 K": 158, "500 K": 119, "700 K": 81}, "D3(BJ)_dispersion's_part_of_PBE0's_value_kJ_per_mol": 22.2}, "ceilings_on_the_rate": {"method": "A rough ceiling, as no path was searched: the equilibrium constant, times the rate at which the two products would rejoin if every collision of hard spheres 5 Å across did so, and at most kT/h. A barrier to rejoining, a change of spin or the need to line up makes the real rate lower, perhaps by powers of ten. It's the forward rate alone, in the high-pressure limit, so a small molecule at a reactor's pressure can be far slower, and a surface far faster. The rates aren't checked against measurements, and an error of 10 kJ/mol changes one 8-fold at 300 °C. The methods share their entropies, whose error can be tenfold too, and isn't in the spread.", "200 °C": {"log10_of_the_rate_per_s": {"ωB97M-V": -4.6, "PBE0-D3(BJ)": -4.6, "r²SCAN-D4": -4.1, "ωB97M(2)": -5.0, "CCSD(T)": -5.6}, "spread_across_methods_in_powers_of_ten": 1.6, "in_ωB97M-V": {"set_by": "the products' parting", "ΔH_kJ_per_mol": 210, "log10_of_the_prefactor_of_exp(−ΔH/RT)_per_s": 18.6}}, "300 °C": {"log10_of_the_rate_per_s": {"ωB97M-V": -0.5, "PBE0-D3(BJ)": -0.5, "r²SCAN-D4": -0.1, "ωB97M(2)": -0.8, "CCSD(T)": -1.3}, "spread_across_methods_in_powers_of_ten": 1.3, "in_ωB97M-V": {"set_by": "the products' parting", "ΔH_kJ_per_mol": 209, "log10_of_the_prefactor_of_exp(−ΔH/RT)_per_s": 18.6}}, "400 °C": {"log10_of_the_rate_per_s": {"ωB97M-V": 2.4, "PBE0-D3(BJ)": 2.3, "r²SCAN-D4": 2.8, "ωB97M(2)": 2.1, "CCSD(T)": 1.7}, "spread_across_methods_in_powers_of_ten": 1.1, "in_ωB97M-V": {"set_by": "the products' parting", "ΔH_kJ_per_mol": 208, "log10_of_the_prefactor_of_exp(−ΔH/RT)_per_s": 18.6}}}, "species": [{"species": "[SrI2]2", "name": "strontium diiodide dimer", "formula": "I4Sr2", "spin": "singlet", "starts_relaxed": {"by the learned potential": 56, "by DFT, until clearly higher": 6}, "in_PBE0-D3(BJ)": {"bonds_to_the_centre": [{"ligand": "I", "count": 3, "binds": "bridging", "distances_Å": {"Sr–I": [3.067, 3.303]}, "sum_of_those_bonds'_orders": 0.5, "ligand's_intrinsic_charge_e": -0.82}, {"ligand": "I", "count": 1, "distances_Å": {"Sr–I": 2.985}, "bond_order": 0.4, "relaxed_force_constant_N_per_m": 90, "ligand's_intrinsic_charge_e": -0.88}], "angles_degrees": {"I–Sr–I": [84, 130]}, "distance_between_the_centres_Å": 3.819, "bond_order_between_the_centres": 0.0, "centre's_charge_e": {"intrinsic": 1.66, "Bader": 1.55}, "dipole_moment_D": 12.55, "highest_filled_level_eV": -6.45, "orbital_gap_eV": 4.14, "zero_point_energy_kJ_per_mol": 6.6, "entropy_at_298_K_J_per_mol_K": 498, "strongest_harmonic_infrared_bands_[cm⁻¹,km/mol]": [[152, 112], [191, 47]], "atoms_Å": "Sr 0.000 0.000 0.000; I 1.324 2.176 -2.104; I 0.011 -0.007 2.985; Sr -0.009 0.010 -3.819; I 1.212 -2.230 -2.113; I -2.547 0.070 -2.094"}}, {"species": "SrI2", "name": "strontium diiodide", "formula": "I2Sr", "spin": "singlet", "starts_relaxed": {"by the learned potential": 8, "by DFT, until clearly higher": 3}, "in_PBE0-D3(BJ)": {"bonds_to_the_centre": [{"ligand": "I", "count": 2, "distances_Å": {"Sr–I": 2.983}, "bond_order": 0.4, "relaxed_force_constant_N_per_m": 95, "ligand's_intrinsic_charge_e": -0.88}], "angles_degrees": {"I–Sr–I": [180]}, "centre's_charge_e": {"intrinsic": 1.76, "Bader": 1.6}, "dipole_moment_D": 0.04, "highest_filled_level_eV": -7.14, "orbital_gap_eV": 4.85, "zero_point_energy_kJ_per_mol": 2.0, "entropy_at_298_K_J_per_mol_K": 339, "strongest_harmonic_infrared_bands_[cm⁻¹,km/mol]": [[214, 90]], "atoms_Å": "Sr 0.000 0.000 0.000; I -2.461 0.707 1.531; I 2.462 -0.719 -1.524"}}], "notes_on_the_results": {"remarks": ["The dimer is bridged by 3 I."]}, "run_times": ["search over shapes, conformers and spins, with the learned potential OrbMol-v2, 2 runs (3 to 6 atoms): 11 to 49 s each on 4 vCPUs (AMD EPYC).", "PBE0-D3(BJ) relaxations and vibrations, in the DFT code (6 atoms): 1,838 s on 8 vCPUs (AMD EPYC).", "single points in four functionals, with PBE0's charges and bond orders, in the DFT code (6 atoms): 202 s on 8 vCPUs (AMD EPYC).", "PBE0-D3(BJ) relaxations and vibrations, in the DFT code (3 atoms): 279 s on 4 vCPUs (AMD EPYC).", "single points in four functionals, with PBE0's charges and bond orders, in the DFT code (3 atoms): 95 s on 4 vCPUs (AMD EPYC).", "PBE0 single points without and with spin–orbit coupling, in the DFT code (6 atoms): 20 s on 8 vCPUs (AMD EPYC).", "CCSD(T) in a triple-zeta basis, and MP2 in a quadruple-zeta one, in the DFT code (6 atoms): 408 s on 32 vCPUs (Intel Xeon).", "PBE0 single points without and with spin–orbit coupling, in the DFT code (3 atoms): 11 s on 4 vCPUs (AMD EPYC).", "CCSD(T) in a triple-zeta basis, and MP2 in a quadruple-zeta one, in the DFT code (3 atoms): 23 s on 8 vCPUs (AMD EPYC)."]}